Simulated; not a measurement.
{"formula": "LaRhSbO", "space_group": "P4/nmm", "property": "optical response and colour of a metal", "method": {"name": "r²SCAN", "program": "dft", "known_error": "In our tests on 21 metals, its reflectance near 633 nm missed the measured one by 4 percentage points in the median, but by 19 to 28 in copper, TiN and AuAl₂, and in an earlier test by 38 in VN."}, "notes": ["The spectrum is that of independent particles, without local fields or spin–orbit coupling. The free electrons' damping isn't calculated, but taken as 0.1 eV. The transitions between bands are smeared by 0.1 eV, and their lifetimes, which would smooth peaks and dips, are left out.", "A reflectance is a flat surface's at normal incidence, and the colour is that of its mirror reflection in daylight. They and ε are means over polarisations. The film is free-standing and has that mean ε, and the sunlight is AM1.5G. The sphere is far smaller than the wavelength, and a value for a range is a mean over photon energy. The dip is the lowest clear local minimum from 390 to 750 nm, and its place is only rough.", "r²SCAN misplaces the f levels of La, so the transitions from or to them are unreliable.", "The lowest plasmon is taken as the first energy at which ε₁ rises through zero with an ε₂ under 2, or under 5 if that zero is sharp. The strongest peak of energy loss can lie far higher."], "structure": {"origin_choice": 2, "cell": {"a": 4.227, "c": 9.031}, "sites": [["La", "2c", 0.25, 0.25, 0.3726], ["Rh", "2a", 0.75, 0.25, 0], ["Sb", "2c", 0.25, 0.25, 0.835], ["O", "2b", 0.75, 0.25, 0.5]], "relaxed_in": "r²SCAN", "starting_structure": "a calculated one from the Alexandria database"}, "values": {"unscreened_plasma_energy_of_free_electrons_eV": 3.03, "least_unscreened_plasma_energy_over_polarisations_eV": 0.38, "polarisation_of_plasmon_and_onset": "across c", "lowest_plasmon_eV": 3.84, "interband_onset_eV": null, "width_of_clear_window_above_plasmon_eV": 0.0, "reflectance_percent": {"450 nm": 34, "550 nm": 41, "633 nm": 41, "650 nm": 40}, "permittivity_at_633_nm": {"ε1": 9.8, "ε2": 12}, "dip_in_reflectance": {"wavelength_nm": 460, "reflectance_percent": 33}, "interband_ε2": {"0.5 eV": 9.4, "0.75 eV": 7.2, "1 eV": 7.2, "1.25 eV": 5.8, "1.5 eV": 5.6, "2 eV": 12, "3 eV": 12, "5 eV": 7.9}, "colour_CIELAB": {"L*": 70, "a*": -2, "b*": 7, "C*": 7}, "sunlight_absorbed_by_an_opaque_piece_percent": 60, "daylight_through_a_10_nm_film_percent": 36, "width_of_hyperbolic_range_eV": 0.44, "absorption_of_a_small_sphere_in_water_um2_per_um3": {"400 to 700 nm": 13, "700 to 1350 nm": 7.0}, "mean_interband_ε2_from_800_to_2500_nm": 6.8}, "ground_state": {"method": "r²SCAN", "program": "dft", "energy_above_hull_meV_per_atom": 0, "magnetic_order": "none"}, "notes_on_the_results": {"notes": ["The free electrons' plasma energy is 3.03 eV (3.7 across c and 0.4 along c). The plasmon is given for light polarised across c, where the crystal conducts best. That polarisation's ε₁ first rises through zero at 1.14 eV, but with an ε₂ of 8.4 that is too damped to count as a plasmon. The lowest zero that is sharp, or has little loss, is the plasmon at 3.84 eV. By axis, the lowest plasmons are: 3.84 eV (a zero at 1.14 eV is too damped) across c and 5.75 eV along c.", "Up to 8 eV, the mean ε₂ of the transitions between bands has local peaks of 12 at 2.1 eV, 13 at 3.1 eV, 8.9 at 4.8 eV and 6.7 at 6.1 eV. For light polarised across c, the ε₂ of the transitions between bands is already over 1 at 0.3 eV, the lowest energy that is looked at, so no onset is given. It is over 1 at the plasmon, so no clear window, in which it would stay under 1, opens there.", "At 633 nm, depending on the polarisation, it reflects 44% across c and 36% along c, a contrast of 7 points by the unrounded values.", "Between 0.5 and 5 eV, a small sphere of it in water absorbs with its most prominent peak at 3.60 eV, where its cross-section for each volume is 63 μm² per μm³ and ε is −2.4 + 3.9i for the polarisation that absorbs most. The sphere's plasmon needs ε₁ near −3.5 and a small ε₂.", "From 0.3 eV, the lowest energy that is looked at, to 0.74 eV the crystal is hyperbolic: ε₁ is negative for one polarisation and positive for another, and in both larger in size than ε₂. The loss matters least at 0.35 eV, where ε is −88 + 48i across c and 11 + 0.56i along c. Its upper end is set by the negative ε₁, and just beyond it ε is −13 + 13i across c."]}, "run_times": {"this_property": ["r²SCAN single point with independent-particle optics (8 atoms, 384 k-points, 192-point k-mesh for the optics, 131 bands, k·p interpolation between the k-points): 1.9 min on 4 vCPUs (AMD EPYC)."]}}